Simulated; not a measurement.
{"formula": "MnFe2Pt5", "space_group": "Cmmm", "property": "altermagnetism and spin splitting", "method": {"name": "r²SCAN", "program": "dft", "known_error": "Its classing of a given order agreed with a second analysis for all 137 antiferromagnets in our tests, so it is as sure as the calculated order and structure."}, "notes": ["In the calculated order, spins are opposed in all of the Fe–Mn pairs at 2.83 Å and in none of the Fe–Fe pairs at 3.75 Å. The real crystal's pattern can be another.", "The values leave out spin–orbit coupling.", "The remaining notes are on the crystal's structure and ground state.", "r²SCAN puts the magnetic metals Cr, Fe and Co too low in energy beside many of their compounds, so one that has been made can seem unstable, most of all where that element is among its competing phases.", "r²SCAN can give a metal moments that are too large, or that the real one lacks, and can choose the wrong order."], "structure": {"cell": {"a": 7.558, "b": 7.825, "c": 3.922}, "sites": [["Mn", "2a", 0, 0, 0], ["Fe", "4j", 0, 0.2604, 0.5], ["Pt", "2b", 0.5, 0, 0], ["Pt", "4e", 0.25, 0.25, 0], ["Pt", "4h", 0.2361, 0, 0.5]], "relaxed_in": "r²SCAN", "starting_structure": "a calculated one from the Open Quantum Materials Database"}, "values": {"is_altermagnet": false, "largest_spin_moment_within_a_sphere_μB": 3.93}, "ground_state": {"method": "r²SCAN", "program": "dft", "energy_above_hull_meV_per_atom": 14, "magnetic_order": "antiferromagnetic"}, "notes_on_the_results": {"notes": ["It isn't an altermagnet, since a translation takes one spin's atoms to the other's, which makes the two spins' bands the same at every k-point. None of the orders that were searched is one."]}}